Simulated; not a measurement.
{"property": "binding energies and charge levels of a defect pair", "host": "silicon", "formula": "Si", "space_group": "Fd-3m", "defect": "Sn on a site of Si next to an interstitial Fe", "symbol": "Sn_Si–Fe_i", "method": "The defects' values and the gaps are calculated by DFT, and not measured. The main ones are the hybrid HSE06's, with r²SCAN's beside them where those were obtained. The program is the DFT code, a plane-wave PAW code, at 420 eV, with one mean-value k-point in each supercell. In every functional the cell is held at r²SCAN's lattice, and the host's sites and the distances between them are r²SCAN's. At each charge r²SCAN relaxed many starts in the small cell (sites, bonds made or broken, spins and random moves), and the best of those in the main cell. HSE06 then relaxed the best few at the charges that might be stable, with further starts where a carrier might settle on one atom. In the main cell the lowest states' energies add r²SCAN's change from that k-point to a 2×2×2 mesh. Charged cells have Kumagai and Oba's correction (Phys. Rev. B 89, 195205), by our own code, with the static permittivity. Band edges are the perfect crystal's in the same functional, a hybrid's from a coarse mesh plus r²SCAN's change to a fine one, and they aren't shifted to the measured gap. As a check of the size, r²SCAN's lowest structures were relaxed again in the large cell. There is no spin–orbit coupling, dispersion term or vibrational energy. Each run's spin is collinear and fixed. Open shells with no net spin were tried only on dangling bonds in a covalent crystal, or where some moments had turned over by themselves. Holes on separate anions were mostly tried only with parallel spins, so their net spin is undecided.", "known_error": "Against 60 measured levels of pairs, most of them in Si and none a deep one in an oxide, this method's HSE06 missed by 0.09 eV on average and by at most 0.42, so close levels or spins may be in the wrong order, and 14 of the 60 came out metastable or at or beyond a band's edge. Against 18 measured binding energies HSE06 missed by 0.21 eV on average and by at most 0.74, nearly always binding too strongly. Other functionals' values weren't checked against measurements. Levels in wide-gap oxides and nitrides are probably less sure, since they move with the share of exact exchange. The large cell moved about 95% of r²SCAN's levels and bindings by 0.09 eV or less, though it tends to move a layered host's further. Searching 61 defects again, with three times the random moves, found a lower state in HSE06 for 5 of them, by 0.2 to 0.5 eV, and at 7 of 183 stable charges.", "definitions": "The two parts are nearest neighbours of their kinds of site, and an interstitial lies beside its partner or on an atom beside it. A binding energy is the separate parts' energy less the pair's, so it's positive where they attract. At a fixed charge the parts share it in the cheapest way that their counted states allow, which may leave a hole (h⁺) or an electron (e⁻) to the crystal. At a given Fermi level each has its own stable charge, and electrons come and go at that level. A neutral defect is the lowest of its neutral state and its charged ones with their carriers given to the crystal, at the band's edge or self-trapped. Each charge has the lowest sites, shape and spin that were found for it, so a level may join states on unlike sites. Levels are thermodynamic. Stable charges, structures and unlabelled values are HSE06's. A level at or just beyond an edge is of a localised state, and may lie inside the real gap, above all where HSE06's is too narrow. Another functional's values are for the same charges, from its own valence band, and may lie outside its own gap. They're left out where no such state was obtained in it, or its lowest isn't counted. A state isn't counted if a carrier has over 30% of its weight spread on the far half of the atoms, so shallow, hydrogen-like levels are missing, and such a donor or acceptor shows as charged across the gap. Nor is one in which the host breaks down at an extreme charge, by joining its anions with more holes than the parts bring or by further atoms leaving their sites, though most that have a milder charge's shape do count, as do most pairs with v_O at +2. Such states weren't searched in full. A state's energy is its cell's less the perfect cell's, with its electrons exchanged at the valence band's top and no reservoir for its atoms. Its nearest atoms are in Å from its middle. An atom's moment is the spin in its share of the cell, which can be a neighbour's dangling bond's. A small v is a vacancy.", "notes_with_values_in_HSE06_unless_they_name_another_method": [], "band_gap_eV": {"HSE06": 1.14, "r2SCAN": 0.77}, "binding_energies": {"at_fixed_charge": [{"reaction": "Sn_Si(0) + Fe_i(+1) → Sn_Si–Fe_i(+1)", "binding_eV": {"HSE06": 0.08, "r2SCAN": 0.07, "r2SCAN_in_the_large_cell": 0.08}}, {"reaction": "Sn_Si(0) + Fe_i(0) → Sn_Si–Fe_i(0)", "binding_eV": {"HSE06": -0.05, "r2SCAN": -0.06, "r2SCAN_in_the_large_cell": -0.06}}], "by_fermi_level_in_HSE06": [{"fermi_level": "the valence band's top", "reaction": "Sn_Si(0) + Fe_i(+1) → Sn_Si–Fe_i(+1)", "binding_eV": {"HSE06": 0.08}}, {"fermi_level": "mid-gap", "reaction": "Sn_Si(0) + Fe_i(+1) → Sn_Si–Fe_i(+1)", "binding_eV": {"HSE06": 0.08}}, {"fermi_level": "the conduction band's bottom", "reaction": "Sn_Si(0) + Fe_i(0) → Sn_Si–Fe_i(0)", "binding_eV": {"HSE06": -0.05}}], "between_neutral_defects_in_HSE06": {"binding_eV": {"HSE06": -0.05}, "with_their_carriers_in_the_crystal": []}}, "stable_charges_in_HSE06": [1, 0], "charge_transition_levels": [{"transition": "(+1/0)", "above_valence_band_eV": {"HSE06": 0.86, "r2SCAN": 0.28, "r2SCAN_in_the_large_cell": 0.28}, "below_conduction_band_in_HSE06_eV": 0.28}], "parts_alone": {"Sn_Si": {"stable_charges_in_HSE06": [0], "charge_transition_levels": []}, "Fe_i": {"stable_charges_in_HSE06": [1, 0], "charge_transition_levels": [{"transition": "(+1/0)", "above_valence_band_eV": {"HSE06": 0.73, "r2SCAN": 0.14, "r2SCAN_in_the_large_cell": 0.14}, "below_conduction_band_in_HSE06_eV": 0.41}]}}, "states": [{"method": "HSE06, with r²SCAN's change to the finer mesh in its energy", "charge": 2, "stable_for_fermi_levels_eV": null, "net_spin_μB": 4, "structure": "One Fe lies between the sites, with 9 Si at 2.45 to 2.85 Å and 1 Sn at 2.78 Å. One Sn lies on a 4-fold site of Si, with 4 Si at 2.52 to 2.63 Å and 1 Fe at 2.78 Å. Those two atoms are 2.78 Å apart. Its largest moments, in μB, are 3.17 on Fe.", "energy_eV": {"HSE06": -9869.363}, "of_which_Kumagai_Oba_correction_eV": 0.608}, {"method": "HSE06, with r²SCAN's change to the finer mesh in its energy", "charge": 1, "stable_for_fermi_levels_eV": [0.0, 0.86], "net_spin_μB": 3, "structure": "One Fe lies between the sites, with 9 Si at 2.42 to 2.79 Å and 1 Sn at 2.76 Å. One Sn lies on a 4-fold site of Si, with 4 Si at 2.53 to 2.61 Å and 1 Fe at 2.76 Å. Those two atoms are 2.76 Å apart. Its largest moments, in μB, are 2.76 on Fe.", "energy_eV": {"HSE06": -9869.681}, "of_which_Kumagai_Oba_correction_eV": 0.205, "nearest_atoms": ["Fe 0.00 0.00 1.38", "Sn 0.00 0.00 -1.38", "Si -1.38 -1.38 2.80", "Si 1.38 1.39 2.80", "Si -1.51 1.51 0.12", "Si 1.51 -1.51 0.12", "Si -1.48 -1.48 -2.80", "Si 1.48 1.48 -2.80", "Si -2.78 0.01 1.42", "Si 0.01 -2.78 1.42", "Si -0.01 2.78 1.42", "Si 2.78 -0.01 1.42", "Si 0.00 0.00 4.17"], "next_state_found": {"method": "HSE06, with r²SCAN's change to the finer mesh in its energy", "higher_by_eV": {"HSE06": 0.13}, "net_spin_μB": 3, "structure": "One Fe lies between the sites, with 9 Si at 2.42 to 2.79 Å and 1 Sn at 2.91 Å. One Sn lies on a 4-fold site of Si, with 4 Si at 2.52 to 2.58 Å and 1 Fe at 2.91 Å. Those two atoms are 2.91 Å apart. Its largest moments, in μB, are 2.77 on Fe."}}, {"method": "HSE06, with r²SCAN's change to the finer mesh in its energy", "charge": 0, "stable_for_fermi_levels_eV": [0.86, 1.14], "net_spin_μB": 2, "structure": "One Fe lies between the sites, with 9 Si at 2.36 to 2.76 Å and 1 Sn at 2.87 Å. One Sn lies on a 4-fold site of Si, with 4 Si at 2.52 to 2.56 Å and 1 Fe at 2.87 Å. Those two atoms are 2.87 Å apart. Its largest moments, in μB, are 2.26 on Fe.", "energy_eV": {"HSE06": -9868.821}, "of_which_Kumagai_Oba_correction_eV": 0, "nearest_atoms": ["Fe 0.00 0.00 1.43", "Sn 0.00 0.00 -1.43", "Si -1.38 -1.38 2.76", "Si 1.39 1.39 2.76", "Si -1.45 1.46 0.08", "Si 1.46 -1.46 0.09", "Si -1.48 -1.48 -2.84", "Si 1.48 1.48 -2.84", "Si 0.00 0.00 4.11", "Si -2.75 0.00 1.39", "Si 0.00 -2.76 1.39", "Si 0.00 2.76 1.39", "Si 2.76 0.00 1.39"], "next_state_found": {"method": "HSE06, with r²SCAN's change to the finer mesh in its energy", "higher_by_eV": {"HSE06": 0.18}, "net_spin_μB": 2, "structure": "One Sn lies on a 4-fold site of Si, with 4 Si at 2.50 to 2.57 Å and 1 Fe at 2.64 Å. One Fe lies between the sites, with 9 Si at 2.37 to 2.90 Å and 1 Sn at 2.64 Å. Those two atoms are 2.64 Å apart. Its largest moments, in μB, are 2.29 on Fe."}}], "search": {"charges_tried": [-1, 0, 1, 2, 3], "r2SCAN_relaxations_in_the_small_cell": 320, "r2SCAN_relaxations_in_the_main_cell": 21, "HSE06_relaxations": 8}, "host_crystal": {"lattice": "relaxed in r²SCAN", "primitive_cell_Å": ["0.0000 2.7221 -2.7221", "-2.7221 -2.7221 0.0000", "0.0000 2.7221 2.7221"], "atoms_Å": ["Si -2.0415 0.6805 -2.0416", "Si -0.6805 2.0416 2.0416"], "static_permittivity_in_r2SCAN_xx_yy_zz": [11.7, 11.7, 11.7], "supercells": {"small": {"atoms": 64, "nearest_image_Å": 10.9}, "main": {"atoms": 216, "nearest_image_Å": 16.3, "matrix": [[-3, -6, -3], [-3, 0, 3], [-3, 0, -3]], "k_point": [0.23, -0.23, -0.25]}, "large": {"atoms": 512, "nearest_image_Å": 21.8}}}, "run_times": ["search of many r²SCAN relaxations, four at a time, in the small cell, 8 runs (64 to 65 atoms): 564 to 2,350 s each on 16 vCPUs (AMD EPYC).", "r²SCAN relaxation, in the main cell, 22 runs: 70 to 825 s each on 8 vCPUs (AMD EPYC, Intel Xeon).", "HSE06 band edges, in the primitive cell (2 atoms): 7 s on 32 vCPUs (AMD EPYC).", "r²SCAN band edges, in the primitive cell, 2 runs (2 atoms): 6 to 14 s each on 32 vCPUs (AMD EPYC).", "HSE06 relaxation, in the main cell, 9 runs: 7 to 39 s each on one H100.", "r²SCAN single point, in the main cell on 2×2×2 k-points, 15 runs: 87 to 1,626 s each on 16 vCPUs (AMD EPYC, Intel Xeon).", "r²SCAN single point, in the main cell, 7 runs: 164 to 248 s each on 8 vCPUs (AMD EPYC).", "r²SCAN relaxation, in the large cell: 113 s on 32 vCPUs (AMD EPYC).", "r²SCAN relaxation, in the large cell, 2 runs: 16 to 17 s each on one H100."]}